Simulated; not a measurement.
{"formula": "CsMnCl3·2H2O", "space_group": "Pcca", "property": "infrared spectrum", "method": {"name": "r²SCAN+U (U = 1.7 eV on Mn), from the harmonic vibrations at Γ and the Born charges, with those charges from Berry phases, and with the electronic permittivity in HSE06", "program": "dft", "known_error": "In our tests of r²SCAN on 200 measured infrared and Raman lines of 41 crystals, half of the frequencies were within 1.6% and nine in ten within 7%, soft ones worst, but no intensity was compared with a measurement; none of those tests was on a magnet."}, "notes": ["In our tests HSE06's electronic permittivity was 5% below the measured one in MnO, and 7 to 25% below PBEsol+U's in four oxides.", "By symmetry, the optical modes are 15Ag + 16B1g + 17B2g + 18B3g, seen in Raman spectra alone; 15B1u + 16B2u + 17B3u, seen in infrared spectra alone; and 15Au, seen in neither.", "Only a few kinds of bond are examined in naming a mode's motion, so it may also stretch others.", "The lines are at their harmonic, transverse frequencies. Stability away from Γ wasn't calculated. Intensities are areas, averaged over directions and for a mole of the formula as it's written. A relative one has the largest as 100, and is null where symmetry forbids the line. Brackets give the direction of the field that is absorbed. Only the main shares of the kinetic energy are given.", "Harmonic stretches of bonds to H lie several per cent above the real ones.", "The remaining notes are on the crystal's structure and ground state.", "In our tests on five chlorides and bromides, the gap in r²SCAN with a U was up to 1.5 eV too narrow.", "r²SCAN+U can choose the wrong magnetic order, or give one to a crystal that really has none."], "values": {"infrared_active_lines": 48, "strongest_line_cm-1": 3505, "its_intensity_km_per_mol": 1949, "total_intensity_km_per_mol": 6966, "highest_polar_longitudinal_frequency_cm-1": 3558, "lines": [{"frequency_cm-1": 28, "symmetry": "B3g", "relative_intensity": null, "raman_active": true, "kinetic_energy": "Cs 92%"}, {"frequency_cm-1": 30, "symmetry": "B3u (∥ a)", "relative_intensity": 0, "raman_active": false, "kinetic_energy": "Cs 78%"}, {"frequency_cm-1": 35, "symmetry": "B2g", "relative_intensity": null, "raman_active": true, "kinetic_energy": "Cs 54%, Cl 24%"}, {"frequency_cm-1": 42, "symmetry": "Ag", "relative_intensity": null, "raman_active": true, "kinetic_energy": "Cs 95%"}, {"frequency_cm-1": 42, "symmetry": "B2u (∥ b)", "relative_intensity": 0, "raman_active": false, "kinetic_energy": "Cs 91%"}, {"frequency_cm-1": 42, "symmetry": "B1g", "relative_intensity": null, "raman_active": true, "kinetic_energy": "Cs 81%"}, {"frequency_cm-1": 43, "symmetry": "B3g", "relative_intensity": null, "raman_active": true, "kinetic_energy": "Cs 39%, Cl 27%, Mn 23%"}, {"frequency_cm-1": 45, "symmetry": "B2g", "relative_intensity": null, "raman_active": true, "kinetic_energy": "Cs 80%"}, {"frequency_cm-1": 47, "symmetry": "Au", "relative_intensity": null, "raman_active": false, "kinetic_energy": "Cs 89%"}, {"frequency_cm-1": 55, "symmetry": "B1u (∥ c)", "relative_intensity": 0, "raman_active": false, "kinetic_energy": "Cs 56%, Cl 19%, Mn 17%"}, {"frequency_cm-1": 65, "symmetry": "B1g", "relative_intensity": null, "raman_active": true, "kinetic_energy": "Cl 51%, O 18%, Mn 15%"}, {"frequency_cm-1": 66, "symmetry": "B3g", "relative_intensity": null, "raman_active": true, "kinetic_energy": "Cs 56%, Cl 18%"}, {"frequency_cm-1": 67, "symmetry": "B3u (∥ a)", "relative_intensity": 0, "raman_active": false, "kinetic_energy": "Cs 61%, Cl 18%, Mn 16%"}, {"frequency_cm-1": 69, "symmetry": "B3u (∥ a)", "relative_intensity": 0, "raman_active": false, "kinetic_energy": "Mn 37%, Cl 26%, O 22%"}, {"frequency_cm-1": 71, "symmetry": "Au", "relative_intensity": null, "raman_active": false, "kinetic_energy": "Cl 41%, Mn 26%, O 22%"}, {"frequency_cm-1": 74, "symmetry": "Ag", "relative_intensity": null, "raman_active": true, "kinetic_energy": "Cl 37%, Mn 36%, O 25%"}, {"frequency_cm-1": 76, "symmetry": "B2g", "relative_intensity": null, "raman_active": true, "kinetic_energy": "Cs 60%, Cl 20%"}, {"frequency_cm-1": 76, "symmetry": "B3g", "relative_intensity": null, "raman_active": true, "kinetic_energy": "Cl 51%, O 30%"}, {"frequency_cm-1": 78, "symmetry": "B2u (∥ b)", "relative_intensity": 2, "raman_active": false, "kinetic_energy": "Cs 63%, Cl 22%"}, {"frequency_cm-1": 85, "symmetry": "B1u (∥ c)", "relative_intensity": 0, "raman_active": false, "kinetic_energy": "Cl 57%, O 37%"}, {"frequency_cm-1": 91, "symmetry": "B3u (∥ a)", "relative_intensity": 0, "raman_active": false, "kinetic_energy": "Cl 69%, O 26%"}, {"frequency_cm-1": 93, "symmetry": "B1g", "relative_intensity": null, "raman_active": true, "kinetic_energy": "Cl 51%, O 27%, Mn 19%"}, {"frequency_cm-1": 96, "symmetry": "B3g", "relative_intensity": null, "raman_active": true, "kinetic_energy": "Mn 51%, Cl 42%"}, {"frequency_cm-1": 98, "symmetry": "Ag", "relative_intensity": null, "raman_active": true, "kinetic_energy": "Cl 68%, O 25%"}, {"frequency_cm-1": 99, "symmetry": "B2u (∥ b)", "relative_intensity": 0, "raman_active": false, "kinetic_energy": "Cl 72%, O 21%"}, {"frequency_cm-1": 101, "symmetry": "B3g", "relative_intensity": null, "raman_active": true, "kinetic_energy": "Cl 86%"}, {"frequency_cm-1": 103, "symmetry": "B2g", "relative_intensity": null, "raman_active": true, "kinetic_energy": "Cl 84%"}, {"frequency_cm-1": 106, "symmetry": "B3u (∥ a)", "relative_intensity": 0, "raman_active": false, "kinetic_energy": "Cl 90%"}, {"frequency_cm-1": 106, "symmetry": "B1g", "relative_intensity": null, "raman_active": true, "kinetic_energy": "Cl 69%, O 16%"}, {"frequency_cm-1": 111, "symmetry": "B1g", "relative_intensity": null, "raman_active": true, "kinetic_energy": "Cl 59%, Mn 23%, O 17%"}, {"frequency_cm-1": 113, "symmetry": "B1u (∥ c)", "relative_intensity": 0, "raman_active": false, "kinetic_energy": "Cl 60%, Mn 35%"}, {"frequency_cm-1": 116, "symmetry": "Au", "relative_intensity": null, "raman_active": false, "kinetic_energy": "Cl 91%"}, {"frequency_cm-1": 119, "symmetry": "B2u (∥ b)", "relative_intensity": 0, "raman_active": false, "kinetic_energy": "Cl 86%"}, {"frequency_cm-1": 126, "symmetry": "B3u (∥ a)", "relative_intensity": 5, "raman_active": false, "kinetic_energy": "Cl 45%, Mn 43%"}, {"frequency_cm-1": 126, "symmetry": "B2g", "relative_intensity": null, "raman_active": true, "kinetic_energy": "Cl 88%"}, {"frequency_cm-1": 128, "symmetry": "B1u (∥ c)", "relative_intensity": 1, "raman_active": false, "kinetic_energy": "Cl 63%, O 20%"}, {"frequency_cm-1": 129, "symmetry": "Ag", "relative_intensity": null, "raman_active": true, "kinetic_energy": "Cl 84%"}, {"frequency_cm-1": 130, "symmetry": "Au", "relative_intensity": null, "raman_active": false, "kinetic_energy": "Cl 60%, O 20%, Mn 16%"}, {"frequency_cm-1": 135, "symmetry": "B2g", "relative_intensity": null, "raman_active": true, "kinetic_energy": "Cl 63%, Mn 19%"}, {"frequency_cm-1": 135, "symmetry": "B3u (∥ a)", "relative_intensity": 0, "raman_active": false, "kinetic_energy": "O 39%, Mn 28%, Cl 28%"}, {"frequency_cm-1": 136, "symmetry": "B3g", "relative_intensity": null, "raman_active": true, "kinetic_energy": "Cl 52%, O 26%, Mn 16%"}, {"frequency_cm-1": 136, "symmetry": "Ag", "relative_intensity": null, "raman_active": true, "kinetic_energy": "Cl 73%, Mn 16%"}, {"frequency_cm-1": 143, "symmetry": "B3g", "relative_intensity": null, "raman_active": true, "kinetic_energy": "Cl 60%, O 26%"}, {"frequency_cm-1": 144, "symmetry": "B2u (∥ b)", "relative_intensity": 1, "raman_active": false, "kinetic_energy": "Cl 76%"}, {"frequency_cm-1": 146, "symmetry": "B1u (∥ c)", "relative_intensity": 2, "raman_active": false, "kinetic_energy": "Cl 47%, O 32%, Mn 18%"}, {"frequency_cm-1": 147, "symmetry": "B1g", "relative_intensity": null, "raman_active": true, "kinetic_energy": "O 46%, Cl 31%, Mn 15%"}, {"frequency_cm-1": 150, "symmetry": "Au", "relative_intensity": null, "raman_active": false, "kinetic_energy": "Cl 65%, O 32%"}, {"frequency_cm-1": 163, "symmetry": "B2g", "relative_intensity": null, "raman_active": true, "kinetic_energy": "O 61%, Cl 31%", "motion": "shifts H₂O groups"}, {"frequency_cm-1": 164, "symmetry": "Ag", "relative_intensity": null, "raman_active": true, "kinetic_energy": "O 67%, Cl 21%", "motion": "shifts H₂O groups"}, {"frequency_cm-1": 166, "symmetry": "B1g", "relative_intensity": null, "raman_active": true, "kinetic_energy": "Cl 52%, Mn 25%, O 20%"}, {"frequency_cm-1": 167, "symmetry": "B3g", "relative_intensity": null, "raman_active": true, "kinetic_energy": "Cl 62%, Mn 19%, O 17%"}, {"frequency_cm-1": 168, "symmetry": "B2u (∥ b)", "relative_intensity": 0, "raman_active": false, "kinetic_energy": "O 50%, Cl 37%"}, {"frequency_cm-1": 169, "symmetry": "B3u (∥ a)", "relative_intensity": 0, "raman_active": false, "kinetic_energy": "Cl 71%, O 18%"}, {"frequency_cm-1": 173, "symmetry": "Au", "relative_intensity": null, "raman_active": false, "kinetic_energy": "O 37%, Cl 34%, Mn 26%"}, {"frequency_cm-1": 173, "symmetry": "B2u (∥ b)", "relative_intensity": 3, "raman_active": false, "kinetic_energy": "Cl 49%, Mn 35%"}, {"frequency_cm-1": 175, "symmetry": "B1u (∥ c)", "relative_intensity": 6, "raman_active": false, "kinetic_energy": "Cl 68%, Mn 16%"}, {"frequency_cm-1": 184, "symmetry": "B2g", "relative_intensity": null, "raman_active": true, "kinetic_energy": "Cl 58%, Mn 28%"}, {"frequency_cm-1": 196, "symmetry": "B3g", "relative_intensity": null, "raman_active": true, "kinetic_energy": "O 47%, Cl 29%, Mn 15%"}, {"frequency_cm-1": 199, "symmetry": "Au", "relative_intensity": null, "raman_active": false, "kinetic_energy": "Cl 45%, O 37%"}, {"frequency_cm-1": 200, "symmetry": "Ag", "relative_intensity": null, "raman_active": true, "kinetic_energy": "Cl 72%, Mn 21%"}, {"frequency_cm-1": 201, "symmetry": "B1u (∥ c)", "relative_intensity": 1, "raman_active": false, "kinetic_energy": "Mn 34%, Cl 32%, O 30%"}, {"frequency_cm-1": 206, "symmetry": "B1g", "relative_intensity": null, "raman_active": true, "kinetic_energy": "Mn 42%, Cl 41%"}, {"frequency_cm-1": 206, "symmetry": "B3u (∥ a)", "relative_intensity": 0, "raman_active": false, "kinetic_energy": "Cl 52%, O 30%"}, {"frequency_cm-1": 206, "symmetry": "B2g", "relative_intensity": null, "raman_active": true, "kinetic_energy": "O 64%, Cl 25%", "motion": "shifts H₂O groups"}, {"frequency_cm-1": 207, "symmetry": "B2u (∥ b)", "relative_intensity": 0, "raman_active": false, "kinetic_energy": "O 63%, Cl 27%", "motion": "shifts H₂O groups"}, {"frequency_cm-1": 208, "symmetry": "B1u (∥ c)", "relative_intensity": 0, "raman_active": false, "kinetic_energy": "O 48%, Mn 26%", "motion": "shifts H₂O groups"}, {"frequency_cm-1": 215, "symmetry": "Ag", "relative_intensity": null, "raman_active": true, "kinetic_energy": "O 52%, Cl 37%", "motion": "shifts H₂O groups"}, {"frequency_cm-1": 219, "symmetry": "Au", "relative_intensity": null, "raman_active": false, "kinetic_energy": "Cl 54%, O 38%"}, {"frequency_cm-1": 222, "symmetry": "B1g", "relative_intensity": null, "raman_active": true, "kinetic_energy": "O 46%, Cl 27%, Mn 15%", "motion": "shifts H₂O groups"}, {"frequency_cm-1": 232, "symmetry": "B2g", "relative_intensity": null, "raman_active": true, "kinetic_energy": "Cl 90%"}, {"frequency_cm-1": 233, "symmetry": "B3u (∥ a)", "relative_intensity": 9, "raman_active": false, "kinetic_energy": "Cl 55%, O 30%"}, {"frequency_cm-1": 234, "symmetry": "B2u (∥ b)", "relative_intensity": 0, "raman_active": false, "kinetic_energy": "Cl 88%"}, {"frequency_cm-1": 235, "symmetry": "B3g", "relative_intensity": null, "raman_active": true, "kinetic_energy": "Cl 60%, O 27%"}, {"frequency_cm-1": 312, "symmetry": "B3u (∥ a)", "relative_intensity": 0, "raman_active": false, "kinetic_energy": "O 71%, Mn 20%", "motion": "shifts H₂O groups"}, {"frequency_cm-1": 321, "symmetry": "B3g", "relative_intensity": null, "raman_active": true, "kinetic_energy": "O 66%, Mn 21%", "motion": "shifts H₂O groups"}, {"frequency_cm-1": 322, "symmetry": "B1u (∥ c)", "relative_intensity": 1, "raman_active": false, "kinetic_energy": "O 67%, Mn 21%", "motion": "shifts H₂O groups"}, {"frequency_cm-1": 326, "symmetry": "B1g", "relative_intensity": null, "raman_active": true, "kinetic_energy": "O 62%, Mn 27%", "motion": "shifts H₂O groups"}, {"frequency_cm-1": 334, "symmetry": "Ag", "relative_intensity": null, "raman_active": true, "kinetic_energy": "O 77%", "motion": "shifts H₂O groups"}, {"frequency_cm-1": 335, "symmetry": "B2u (∥ b)", "relative_intensity": 2, "raman_active": false, "kinetic_energy": "O 73%, Mn 15%", "motion": "shifts H₂O groups"}, {"frequency_cm-1": 336, "symmetry": "Au", "relative_intensity": null, "raman_active": false, "kinetic_energy": "O 74%", "motion": "shifts H₂O groups"}, {"frequency_cm-1": 339, "symmetry": "B2g", "relative_intensity": null, "raman_active": true, "kinetic_energy": "O 73%", "motion": "shifts H₂O groups"}, {"frequency_cm-1": 493, "symmetry": "B2u (∥ b)", "relative_intensity": 0, "raman_active": false, "kinetic_energy": "H 97%", "motion": "turns H₂O groups"}, {"frequency_cm-1": 495, "symmetry": "B2g", "relative_intensity": null, "raman_active": true, "kinetic_energy": "H 97%", "motion": "turns H₂O groups"}, {"frequency_cm-1": 500, "symmetry": "Au", "relative_intensity": null, "raman_active": false, "kinetic_energy": "H 97%", "motion": "turns H₂O groups"}, {"frequency_cm-1": 504, "symmetry": "B3u (∥ a)", "relative_intensity": 12, "raman_active": false, "kinetic_energy": "H 97%", "motion": "turns H₂O groups"}, {"frequency_cm-1": 505, "symmetry": "B3g", "relative_intensity": null, "raman_active": true, "kinetic_energy": "H 96%", "motion": "turns H₂O groups"}, {"frequency_cm-1": 507, "symmetry": "Ag", "relative_intensity": null, "raman_active": true, "kinetic_energy": "H 97%", "motion": "turns H₂O groups"}, {"frequency_cm-1": 527, "symmetry": "B1u (∥ c)", "relative_intensity": 3, "raman_active": false, "kinetic_energy": "H 96%", "motion": "turns H₂O groups"}, {"frequency_cm-1": 534, "symmetry": "B1g", "relative_intensity": null, "raman_active": true, "kinetic_energy": "H 95%", "motion": "turns H₂O groups"}, {"frequency_cm-1": 604, "symmetry": "B3u (∥ a)", "relative_intensity": 0, "raman_active": false, "kinetic_energy": "H 92%", "motion": "turns H₂O groups"}, {"frequency_cm-1": 606, "symmetry": "B2u (∥ b)", "relative_intensity": 30, "raman_active": false, "kinetic_energy": "H 92%", "motion": "turns H₂O groups"}, {"frequency_cm-1": 611, "symmetry": "Au", "relative_intensity": null, "raman_active": false, "kinetic_energy": "H 93%", "motion": "turns H₂O groups"}, {"frequency_cm-1": 612, "symmetry": "B1u (∥ c)", "relative_intensity": 0, "raman_active": false, "kinetic_energy": "H 92%", "motion": "turns H₂O groups"}, {"frequency_cm-1": 628, "symmetry": "B2g", "relative_intensity": null, "raman_active": true, "kinetic_energy": "H 93%", "motion": "turns H₂O groups"}, {"frequency_cm-1": 628, "symmetry": "B3g", "relative_intensity": null, "raman_active": true, "kinetic_energy": "H 92%", "motion": "turns H₂O groups"}, {"frequency_cm-1": 660, "symmetry": "B1g", "relative_intensity": null, "raman_active": true, "kinetic_energy": "H 93%", "motion": "turns H₂O groups"}, {"frequency_cm-1": 665, "symmetry": "B2u (∥ b)", "relative_intensity": 0, "raman_active": false, "kinetic_energy": "H 96%", "motion": "turns H₂O groups"}, {"frequency_cm-1": 667, "symmetry": "B3u (∥ a)", "relative_intensity": 2, "raman_active": false, "kinetic_energy": "H 96%", "motion": "turns H₂O groups"}, {"frequency_cm-1": 668, "symmetry": "Ag", "relative_intensity": null, "raman_active": true, "kinetic_energy": "H 93%", "motion": "turns H₂O groups"}, {"frequency_cm-1": 684, "symmetry": "B2g", "relative_intensity": null, "raman_active": true, "kinetic_energy": "H 97%", "motion": "turns H₂O groups"}, {"frequency_cm-1": 684, "symmetry": "B3g", "relative_intensity": null, "raman_active": true, "kinetic_energy": "H 96%", "motion": "turns H₂O groups"}, {"frequency_cm-1": 693, "symmetry": "Ag", "relative_intensity": null, "raman_active": true, "kinetic_energy": "H 97%", "motion": "turns H₂O groups"}, {"frequency_cm-1": 694, "symmetry": "Au", "relative_intensity": null, "raman_active": false, "kinetic_energy": "H 96%", "motion": "turns H₂O groups"}, {"frequency_cm-1": 714, "symmetry": "B1g", "relative_intensity": null, "raman_active": true, "kinetic_energy": "H 96%", "motion": "turns H₂O groups"}, {"frequency_cm-1": 715, "symmetry": "B1u (∥ c)", "relative_intensity": 0, "raman_active": false, "kinetic_energy": "H 95%", "motion": "turns H₂O groups"}, {"frequency_cm-1": 1627, "symmetry": "B3u (∥ a)", "relative_intensity": 1, "raman_active": false, "kinetic_energy": "H 93%", "motion": "bends H₂O groups"}, {"frequency_cm-1": 1629, "symmetry": "B1g", "relative_intensity": null, "raman_active": true, "kinetic_energy": "H 93%", "motion": "bends H₂O groups"}, {"frequency_cm-1": 1629, "symmetry": "Ag", "relative_intensity": null, "raman_active": true, "kinetic_energy": "H 93%", "motion": "bends H₂O groups"}, {"frequency_cm-1": 1630, "symmetry": "B2u (∥ b)", "relative_intensity": 0, "raman_active": false, "kinetic_energy": "H 93%", "motion": "bends H₂O groups"}, {"frequency_cm-1": 1632, "symmetry": "B3g", "relative_intensity": null, "raman_active": true, "kinetic_energy": "H 93%", "motion": "bends H₂O groups"}, {"frequency_cm-1": 1634, "symmetry": "B2g", "relative_intensity": null, "raman_active": true, "kinetic_energy": "H 93%", "motion": "bends H₂O groups"}, {"frequency_cm-1": 1637, "symmetry": "B1u (∥ c)", "relative_intensity": 10, "raman_active": false, "kinetic_energy": "H 93%", "motion": "bends H₂O groups"}, {"frequency_cm-1": 1651, "symmetry": "Au", "relative_intensity": null, "raman_active": false, "kinetic_energy": "H 93%", "motion": "bends H₂O groups"}, {"frequency_cm-1": 3465, "symmetry": "B1u (∥ c)", "relative_intensity": 35, "raman_active": false, "kinetic_energy": "H 96%", "motion": "stretches O–H symmetrically"}, {"frequency_cm-1": 3466, "symmetry": "B3g", "relative_intensity": null, "raman_active": true, "kinetic_energy": "H 96%", "motion": "stretches O–H symmetrically"}, {"frequency_cm-1": 3474, "symmetry": "B2g", "relative_intensity": null, "raman_active": true, "kinetic_energy": "H 96%", "motion": "stretches O–H symmetrically"}, {"frequency_cm-1": 3475, "symmetry": "B1g", "relative_intensity": null, "raman_active": true, "kinetic_energy": "H 96%", "motion": "stretches O–H symmetrically"}, {"frequency_cm-1": 3476, "symmetry": "Au", "relative_intensity": null, "raman_active": false, "kinetic_energy": "H 96%", "motion": "stretches O–H symmetrically"}, {"frequency_cm-1": 3481, "symmetry": "Ag", "relative_intensity": null, "raman_active": true, "kinetic_energy": "H 96%", "motion": "stretches O–H symmetrically"}, {"frequency_cm-1": 3484, "symmetry": "B3u (∥ a)", "relative_intensity": 56, "raman_active": false, "kinetic_energy": "H 96%", "motion": "stretches O–H symmetrically"}, {"frequency_cm-1": 3495, "symmetry": "B2u (∥ b)", "relative_intensity": 5, "raman_active": false, "kinetic_energy": "H 95%", "motion": "stretches O–H"}, {"frequency_cm-1": 3504, "symmetry": "B1g", "relative_intensity": null, "raman_active": true, "kinetic_energy": "H 92%", "motion": "stretches O–H antisymmetrically"}, {"frequency_cm-1": 3504, "symmetry": "Ag", "relative_intensity": null, "raman_active": true, "kinetic_energy": "H 92%", "motion": "stretches O–H antisymmetrically"}, {"frequency_cm-1": 3505, "symmetry": "B3u (∥ a)", "relative_intensity": 100, "raman_active": false, "kinetic_energy": "H 93%", "motion": "stretches O–H antisymmetrically"}, {"frequency_cm-1": 3507, "symmetry": "B2u (∥ b)", "relative_intensity": 3, "raman_active": false, "kinetic_energy": "H 94%", "motion": "stretches O–H"}, {"frequency_cm-1": 3536, "symmetry": "B3g", "relative_intensity": null, "raman_active": true, "kinetic_energy": "H 92%", "motion": "stretches O–H antisymmetrically"}, {"frequency_cm-1": 3538, "symmetry": "B1u (∥ c)", "relative_intensity": 64, "raman_active": false, "kinetic_energy": "H 92%", "motion": "stretches O–H antisymmetrically"}, {"frequency_cm-1": 3543, "symmetry": "B2g", "relative_intensity": null, "raman_active": true, "kinetic_energy": "H 92%", "motion": "stretches O–H antisymmetrically"}, {"frequency_cm-1": 3554, "symmetry": "Au", "relative_intensity": null, "raman_active": false, "kinetic_energy": "H 93%", "motion": "stretches O–H antisymmetrically"}]}, "structure": {"cell": {"a": 9.053, "b": 7.314, "c": 11.481}, "sites": [["Cs", "4d", 0.25, 0, 0.1482], ["Mn", "4c", 0, 0.4711, 0.25], ["O", "8f", 0.0705, 0.312, 0.87], ["H", "8f", 0.0227, 0.3069, 0.9462], ["H", "8f", 0.1766, 0.3016, 0.8847], ["Cl", "4e", 0.25, 0.5, 0.1499], ["Cl", "8f", 0.0896, 0.2268, 0.3915]], "relaxed_in": "r²SCAN+U (U = 1.7 eV on Mn)", "starting_structure": "a measured one from the Crystallography Open Database"}, "ground_state": {"method": "r²SCAN+U", "program": "dft", "energy_above_hull_meV_per_atom": 0, "magnetic_order": "antiferromagnetic"}, "notes_on_the_results": {"notes": ["The Born charges, as means over directions and each element's atoms, are 1.32 for Cs, 2.26 for Mn, −1.18 for O, 0.59 for H and −1.19 for Cl. A line's dipole needn't follow from the mean Born charges, since their principal values run from −1.49 to −0.76 for O, from 0.27 to 1.14 for H and from −1.69 to −0.86 for Cl."]}, "run_times": {"this_property": ["r²SCAN+U finite-difference Γ-point phonons with their ground state (44 atoms, 18 k-points, spin-polarised): 21 min on 16 vCPUs (AMD EPYC).", "r²SCAN+U single point with Berry-phase polarisation, 34 runs (44 atoms, 24 k-points, spin-polarised): 22 to 46 s each on 16 vCPUs (AMD EPYC), summing to 19 min.", "HSE06 single point (44 atoms, 4 k-points, spin-polarised): 84 s on 16 vCPUs (AMD EPYC).", "HSE06 DFPT permittivity and Born charges with their ground state (44 atoms, 4 k-points, further k-points of its own for the field's response, spin-polarised): 7.5 min on 32 vCPUs (AMD EPYC).", "Together these used 15 vCPU-hours."]}}